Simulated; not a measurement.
{"formula": "MgCoMn3O8", "space_group": "C2/m", "property": "relaxed structure and formation energy", "method": {"name": "r²SCAN+U (U = 2.3 eV on Co and 1.7 eV on Mn)", "program": "dft", "known_error": "On oxides and halides with a U in our tests, it missed measured formation enthalpies by 0.03 eV per atom and volumes by 1% on average. Its competing phases and elements may have used one too. Put on one zero, their energies agreed within 0.13 meV per atom in nine of ten, but about one magnetic run in fifty ended in another state."}, "notes": ["A learned potential took the relaxation's first steps, and DFT finished it. No distortion of lower symmetry was looked for, except any that an order of spins or orbitals brings, so the crystal may be unstable against one.", "The hull is built from a list of measured and predicted phases of these elements, in the same method. Most of those were relaxed by a learned potential and then loosely by DFT, which in a few left the potential's cell as it was.", "The energies of the metals with a U, and of O₂, F₂ and Cl₂, each have a shift that is fitted to measured formation enthalpies.", "A label such as Mn1 counts that element's sites, in the structure's order.", "The formation energy is relative to hcp Mg, Co's fitted energy, Mn's fitted energy and O₂'s fitted energy.", "In our tests on oxides, the gap in r²SCAN with a U missed measured ones by 0.5 eV on average, and was about as often too wide as too narrow.", "r²SCAN+U can choose the wrong magnetic order, or give one to a crystal that really has none."], "caution": "Some of these results are doubtful; see the notes after them.", "values": {"formation_energy_eV_per_atom": -1.87, "energy_above_hull_meV_per_atom": 126, "band_gap_eV": 0.27, "gap_is_direct": true, "least_direct_gap_eV": 0.27, "density_g_per_cm3": 4.45, "volume_Å3_per_atom": 10.8, "magnetic_order": "ferrimagnetic", "kind_of_order_is_decided_in_this_method": true, "net_moment_μB_per_formula_unit": 8.0, "dimensions_of_bonding": 3, "is_polar": false, "nearest_neighbours_Å": {"Co–O": 1.89, "Mn–O": 1.9, "Mg–O": 2.02}, "neighbours": {"Mg": "6 O (2 at 2.02 and 4 at 2.12 Å) [MgO₆ octahedron, angles 81 to 99°]", "Co": "6 O (2 at 1.89 and 4 at 2.00 Å) [CoO₆ octahedron, angles 81 to 99°]", "Mn1": "6 O (4 at 1.96 and 2 at 2.29 Å) [MnO₆ octahedron, uneven bonds, angles 78 to 102°]", "Mn2": "6 O (4 at 1.90 and 2 at 1.93 Å) [MnO₆ octahedron, angles 82 to 98°]", "O1": "3 Mn (2 at 1.90 and 1 at 2.29 Å) and 1 Mg at 2.02 Å", "O2": "1 Co at 1.89 Å and 2 Mn at 1.93 Å", "O3": "2 Mn at 1.90 and 1.96 Å, 1 Co at 2.00 Å and 1 Mg at 2.12 Å"}, "shortest_distances_of_other_pairs_Å": {"Co–Mn": 2.85, "Mg–Co": 2.87, "Mn–Mn": 2.87, "Mg–Mn": 2.91}, "lowest_mixture_of_other_formulas": [{"formula": "Co2Mn3O8", "space_group": "Pmn2_1", "share_of_atoms": 0.5, "formation_energy_eV_per_atom": -1.723, "structure_is_from": "the Materials Project"}, {"formula": "Mg2Mn3O8", "space_group": "R-3m", "share_of_atoms": 0.5, "formation_energy_eV_per_atom": -2.27, "structure_is_by_analogy": true}], "energy_above_that_mixture_meV_per_atom": 126}, "structure": {"cell": {"a": 10.136, "b": 5.748, "c": 5.691, "beta": 122.15}, "sites": [["Mg", "2a", 0, 0, 0], ["Co", "2b", 0, 0.5, 0], ["Mn", "2d", 0, 0.5, 0.5], ["Mn", "4e", 0.25, 0.25, 0], ["O", "4i", 0.2351, 0, 0.2021], ["O", "4i", 0.2796, 0, 0.807], ["O", "8j", 0.0293, 0.2644, 0.772]], "relaxed_in": "r²SCAN+U (U = 2.3 eV on Co and 1.7 eV on Mn)", "before_relaxation": {"source": "a calculated one from the Materials Project", "space_group": "C2/m", "cell": {"a": 10.162, "b": 5.827, "c": 5.695, "beta": 120.91}, "sites": [["Mg", "2a", 0, 0, 0], ["Co", "2b", 0, 0.5, 0], ["Mn", "2d", 0, 0.5, 0.5], ["Mn", "4e", 0.25, 0.25, 0], ["O", "4i", 0.2339, 0, 0.2045], ["O", "4i", 0.2771, 0, 0.8015], ["O", "8j", 0.0268, 0.2727, 0.7797]]}}, "notes_on_the_results": {"notes": ["Through its 6 O, Mg shares edges with 2 Co and 4 Mn, and corners with 6 Mn. Through its 6 O, Co shares edges with 2 Mg and 6 Mn. Through its 6 O, Mn1 shares edges with 2 Co and 4 Mn, and corners with 6 Mg. Through its 6 O, Mn2 shares edges with 2 Mg, 2 Co and 4 Mn.", "Another structure of this formula, one from the Materials Project in space group R-3m, lies 69 meV per atom below the crystal. That structure has a formation energy of −1.939 eV per atom and 11.0 Å³ per atom, and is listed with 13 atoms in its primitive cell. On its own mesh of k-points, that structure's gap is 1.8 eV in r²SCAN+U (a full calculation may find another magnetic order, and a gap that differs by about 1 eV).", "Occupations of the d shells' natural orbitals, out of 1 for each spin, with U = 2.3 eV on Co and 1.7 eV on Mn: Co, majority 1.00 × 3, 0.98, 0.57 and minority 0.99 × 2, 0.31, 0.24, 0.09; Mn1, majority 0.99 × 3, 0.98, 0.48 and minority 0.24, 0.13, 0.08, 0.06, 0.05; Mn2, majority 0.99 × 3, 0.50 × 2 and minority 0.34, 0.31, 0.14, 0.11 × 2.", "The electrons with a U may settle in several states, and this is the lowest that a search found in this cell.", "The band gap is direct, at the zone-boundary point k = (1, 0, 0). Both edges of the gap belong to the minority spin. Here k is in the reciprocal axes of the conventional cell."]}, "run_times": {"relaxation_and_ground_state": ["The learned potential PET-OMat, first guess at the structure, which DFT may not use (13 atoms): 13 s on 4 vCPUs (AMD EPYC).", "r²SCAN+U single point, 8 runs (13 atoms, spin-polarised): from 10 s (48 k-points, light settings) to 20 s (4×4×4 k-mesh) on 4 vCPUs (AMD EPYC), summing to 1.9 min.", "r²SCAN+U single point, 24 runs (spin-polarised): from 10 s (13 atoms, 180 k-points, light settings) to 40 s (26 atoms, 147 k-points) on 16 vCPUs, summing to 8.4 min.", "r²SCAN+U search for the lowest filling of the orbitals, 2 runs (13 atoms, spin-polarised, light settings): 16 s (16 k-points) and 2.1 min (24 k-points) on 4 vCPUs (AMD EPYC).", "r²SCAN+U relaxation, 5 runs (spin-polarised): from 16 s (13 atoms, 294 k-points, 2 steps) to 39 s (26 atoms, 64 k-points, 6 steps) on 16 vCPUs (AMD EPYC), summing to 2.1 min.", "r²SCAN+U single point with band energies, 2 runs (13 atoms, 294 k-points, spin-polarised): 13 s (bands at 5 k-points) and 21 s (bands at 244 k-points) on 16 vCPUs (AMD EPYC).", "Together these used 3.3 vCPU-hours."]}}